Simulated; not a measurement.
{"formula": "Mn2NiPt9", "space_group": "P4/mmm", "property": "relaxed structure and formation energy", "method": {"name": "r²SCAN", "program": "our DFT code", "known_error": "On magnetic metals in our tests, it missed measured formation enthalpies by 0.08 eV per atom and volumes by 2% on average. Its competing phases and elements may have used any of our builds. Put on one zero, their energies agreed within 0.13 meV per atom in nine of ten, but about one magnetic run in fifty ended in another state."}, "notes": ["A learned potential took the relaxation's first steps, and DFT finished it. No distortion of lower symmetry was looked for, except any that an order of spins or orbitals brings, so the crystal may be unstable against one.", "The values with spin–orbit coupling rest on a further run, with no atom moved and the spins started along c. All the others leave it out. In our tests on six compounds, our DFT code and VASP differed by 0.01 eV per atom on average in the coupling's effect on the formation energy.", "The hull is built from a list of measured and predicted phases of these elements, in the same method. Most of those were relaxed by a learned potential and then loosely by DFT, which in a few left the potential's cell as it was.", "In our tests the cohesive energies of 22 transition metals missed by 0.4 eV per atom on average, and a compound carries its elements' errors in proportion.", "The states at the Fermi level are averaged over about 0.1 eV.", "A label such as Pt1 counts that element's sites, in the structure's order.", "The formation energy is relative to antiferromagnetic δ-Mn (lower in r²SCAN than its usual form), ferromagnetic fcc Ni and fcc Pt.", "Our list of phases has no other structure of this formula, so none was compared.", "r²SCAN can give a metal moments that are too large, or that the real one lacks, and can choose the wrong order."], "values": {"formation_energy_eV_per_atom": -0.367, "energy_above_hull_meV_per_atom": 10, "cohesive_energy_eV_per_atom": 5.55, "band_gap_eV": 0.0, "states_at_fermi_level_per_eV_per_atom": 0.9, "unenhanced_sommerfeld_coefficient_mJ_per_K2_per_mol_of_atoms": 2.12, "density_g_per_cm3": 18.04, "volume_Å3_per_atom": 14.76, "magnetic_order": "ferromagnetic", "kind_of_order_is_decided_in_this_method": true, "net_moment_μB_per_formula_unit": 11.0, "formation_energy_with_spin_orbit_eV_per_atom": -0.35, "band_gap_with_spin_orbit_eV": 0.0, "states_at_fermi_level_with_spin_orbit_per_eV_per_atom": 0.93, "dimensions_of_bonding": 3, "is_polar": false, "nearest_neighbours_Å": {"Ni–Pt": 2.73, "Pt–Pt": 2.73, "Mn–Pt": 2.75}, "neighbours": {"Mn": "12 Pt (4 at 2.75, 4 at 2.76 and 4 at 2.77 Å) [cuboctahedron]", "Ni": "12 Pt (8 at 2.73 and 4 at 2.75 Å) [cuboctahedron]", "Pt1": "8 Pt at 2.73 Å and 4 Ni at 2.75 Å [cuboctahedron]", "Pt2": "8 Pt (4 at 2.75 and 4 at 2.76 Å) and 4 Mn at 2.77 Å [cuboctahedron]", "Pt3": "4 Mn at 2.75 Å and 8 Pt at 2.76 Å [cuboctahedron]", "Pt4": "2 Ni at 2.73 Å, 8 Pt (2 at 2.73, 4 at 2.75 and 2 at 2.76 Å) and 2 Mn at 2.76 Å [cuboctahedron]"}, "shortest_distances_of_other_pairs_Å": {"Mn–Ni": 3.87, "Mn–Mn": 3.89, "Ni–Ni": 3.89}, "lowest_mixture_of_other_formulas": [{"formula": "MnPt3", "space_group": "Pm-3m", "share_of_atoms": 0.5, "formation_energy_eV_per_atom": -0.515, "structure_is_from": "the Materials Project"}, {"formula": "MnPt5", "space_group": "Cmmm", "share_of_atoms": 0.25, "formation_energy_eV_per_atom": -0.357, "structure_is_from": "Alexandria"}, {"formula": "NiPt2", "space_group": "I4/mmm", "share_of_atoms": 0.25, "formation_energy_eV_per_atom": -0.125, "structure_is_from": "Alexandria"}], "energy_above_that_mixture_meV_per_atom": 10}, "structure": {"cell": {"a": 3.894, "c": 11.682}, "sites": [["Mn", "2g", 0, 0, 0.3313], ["Ni", "1a", 0, 0, 0], ["Pt", "1c", 0.5, 0.5, 0], ["Pt", "2e", 0, 0.5, 0.5], ["Pt", "2h", 0.5, 0.5, 0.332], ["Pt", "4i", 0, 0.5, 0.1642]], "relaxed_in": "r²SCAN", "before_relaxation": {"source": "a calculated one from the Alexandria database", "space_group": "P4/mmm", "cell": {"a": 3.914, "c": 11.773}, "sites": [["Mn", "2g", 0, 0, 0.3311], ["Ni", "1a", 0, 0, 0], ["Pt", "1c", 0.5, 0.5, 0], ["Pt", "2e", 0, 0.5, 0.5], ["Pt", "2h", 0.5, 0.5, 0.3324], ["Pt", "4i", 0, 0.5, 0.1648]]}}, "notes_on_the_results": {"notes": ["The relaxed crystal is itself among the listed phases, one from Alexandria."]}, "run_times": {"relaxation_and_ground_state": ["The learned potential PET-OMat, first guess at the structure, which DFT may not use (12 atoms): 7 s on 4 vCPUs (Intel Xeon).", "Our DFT code, r²SCAN single point, 3 runs (12 atoms, spin-polarised): from 24 s (50 k-points) to 39 s (256 k-points, light settings) on 4 vCPUs, summing to 98 s.", "Our DFT code, r²SCAN single point, 14 runs (spin-polarised): from 15 s (24 atoms, 128 k-points, light settings) to 76 s (24 atoms, 400 k-points) on 16 vCPUs (AMD EPYC), summing to 8.3 min.", "Our DFT code, r²SCAN relaxation, 4 runs (spin-polarised): from 20 s (12 atoms, 200 k-points, 5 steps) to 2.2 min (24 atoms, 400 k-points, 4 steps) on 16 vCPUs (AMD EPYC), summing to 4.8 min.", "Our DFT code, r²SCAN single point (12 atoms, 256 k-points, spin-polarised, light settings): 67 s on 4 vCPUs (AMD EPYC).", "Our DFT code, r²SCAN single point (24 atoms, 128 k-points, spin-polarised, light settings): 23 s on 16 vCPUs (AMD EPYC).", "Our DFT code, r²SCAN single point with band energies (12 atoms, 800 k-points, bands at 126 k-points, spin-polarised): 46 s on 16 vCPUs (AMD EPYC).", "Our DFT code, r²SCAN single point with density of states (12 atoms, 128 k-points, 1,024-point k-mesh for the density of states, spin-polarised): 24 s on 16 vCPUs (AMD EPYC).", "Our DFT code, r²SCAN+SOC single point with density of states (12 atoms, 128 k-points, 1,024-point k-mesh for the density of states): 50 s on 16 vCPUs (AMD EPYC).", "Together these used 4.3 vCPU-hours."]}}